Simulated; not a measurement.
{"property": "binding energies and charge levels of a defect pair", "host": "monoclinic HfO₂", "formula": "HfO2", "space_group": "P2_1/c", "defect": "Ba on a site of Hf next to C on a site of O", "symbol": "Ba_Hf–C_O", "method": "The defects' values and the gaps are calculated by DFT, and not measured. The main ones are the hybrid HSE06's, with PBE0's and r²SCAN's beside them where those were obtained. The program is the DFT code, a plane-wave PAW code, at 420 eV, with one mean-value k-point in each supercell. In every functional the cell is held at r²SCAN's lattice, and the host's sites and the distances between them are r²SCAN's. At each charge r²SCAN relaxed many starts in the small cell (sites, bonds made or broken, spins and random moves), and the best of those in the main cell. HSE06 then relaxed the best few at the charges that might be stable, with further starts where a carrier might settle on one atom. PBE0, whose gap is wider, relaxed HSE06's lowest states again. Charged cells have Kumagai and Oba's correction (Phys. Rev. B 89, 195205), by our own code, with the static permittivity. Band edges are the perfect crystal's in the same functional, a hybrid's from a coarse mesh plus r²SCAN's change to a fine one, and they aren't shifted to the measured gap. A state of the pair counts only if its parts' own sites are within 1.33 times the shortest distance between such sites, or a guest that has left its site is itself that near. A charge that had seemed stable with them further apart had a second search, for nearest pairs alone. Some of the pair's states weren't run in PBE0 or the large cell. A hybrid's band edges have the atoms where its own relaxed perfect supercell has them. As a check of the size, r²SCAN's lowest structures were relaxed again in the large cell. There is no spin–orbit coupling, dispersion term or vibrational energy. Each run's spin is collinear and fixed. Open shells with no net spin were tried only on dangling bonds in a covalent crystal, or where some moments had turned over by themselves. Holes on separate anions were mostly tried only with parallel spins, so their net spin is undecided.", "known_error": "Against 60 measured levels of pairs, most of them in Si and none a deep one in an oxide, this method's HSE06 missed by 0.09 eV on average and by at most 0.42, so close levels or spins may be in the wrong order, and 14 of the 60 came out metastable or at or beyond a band's edge. Against 18 measured binding energies HSE06 missed by 0.21 eV on average and by at most 0.74, nearly always binding too strongly. Other functionals' values weren't checked against measurements. Levels in wide-gap oxides and nitrides are probably less sure, since they move with the share of exact exchange. The large cell moved about 95% of r²SCAN's levels and bindings by 0.09 eV or less, though it tends to move a layered host's further. Searching 61 defects again, with three times the random moves, found a lower state in HSE06 for 5 of them, by 0.2 to 0.5 eV, and at 7 of 183 stable charges.", "definitions": "The two parts are nearest neighbours of their kinds of site, and an interstitial lies beside its partner or on an atom beside it. A binding energy is the separate parts' energy less the pair's, so it's positive where they attract. At a fixed charge the parts share it in the cheapest way that their counted states allow, which may leave a hole (h⁺) or an electron (e⁻) to the crystal. At a given Fermi level each has its own stable charge, and electrons come and go at that level. A neutral defect is the lowest of its neutral state and its charged ones with their carriers given to the crystal, at the band's edge or self-trapped. Each charge has the lowest sites, shape and spin that were found for it, so a level may join states on unlike sites. Levels are thermodynamic. Stable charges, structures and unlabelled values are HSE06's. A level at or just beyond an edge is of a localised state, and may lie inside the real gap, above all where HSE06's is too narrow. Another functional's values are for the same charges, from its own valence band, and may lie outside its own gap. They're left out where no such state was obtained in it, or its lowest isn't counted. A state isn't counted if a carrier has over 30% of its weight spread on the far half of the atoms, so shallow, hydrogen-like levels are missing, and such a donor or acceptor shows as charged across the gap. Nor is one in which the host breaks down at an extreme charge, by joining its anions with more holes than the parts bring or by further atoms leaving their sites, though most that have a milder charge's shape do count, as do most pairs with v_O at +2. Such states weren't searched in full. Where a note says that a state is so much lower as another defect, with its parts further apart or in a distorted cell, that is before any charge correction. A state's energy is its cell's less the perfect cell's, with its electrons exchanged at the valence band's top and no reservoir for its atoms. Its nearest atoms are in Å from its middle. An atom's moment is the spin in its share of the cell, which can be a neighbour's dangling bond's. A small v is a vacancy.", "notes_with_values_in_HSE06_unless_they_name_another_method": ["Some of these results are doubtful; see the notes after them."], "band_gap_eV": {"HSE06": 5.72, "PBE0": 6.48, "r2SCAN": 4.59}, "binding_energies": {"at_fixed_charge": [{"reaction": "Ba_Hf(0) + C_O(+6) → Ba_Hf–C_O(+6)", "binding_eV": {"HSE06": 1.89, "PBE0": 1.91, "r2SCAN": 1.9, "r2SCAN_in_the_large_cell": 1.82}}, {"reaction": "Ba_Hf(-2) + C_O(+6) → Ba_Hf–C_O(+4)", "binding_eV": {"HSE06": 4.23, "PBE0": 4.25, "r2SCAN": 4.27, "r2SCAN_in_the_large_cell": 4.42}}, {"reaction": "Ba_Hf(-2) + C_O(+4) → Ba_Hf–C_O(+2)", "binding_eV": {"HSE06": 3.64, "PBE0": 3.66, "r2SCAN": 3.7, "r2SCAN_in_the_large_cell": 3.72}}, {"reaction": "Ba_Hf(-2) + C_O(+3) → Ba_Hf–C_O(+1)", "binding_eV": {"HSE06": 2.98, "r2SCAN": 2.99}}, {"reaction": "Ba_Hf(-2) + C_O(+1) → Ba_Hf–C_O(-1)", "binding_eV": {"HSE06": 1.95, "r2SCAN": 1.98}}, {"reaction": "Ba_Hf(-2) + C_O(0) → Ba_Hf–C_O(-2)", "binding_eV": {"HSE06": 1.51, "r2SCAN": 1.49}}, {"reaction": "Ba_Hf(-2) + C_O(-2) → Ba_Hf–C_O(-4)", "binding_eV": {"HSE06": -1.74, "PBE0": -1.75, "r2SCAN": -1.67, "r2SCAN_in_the_large_cell": -1.73}}], "by_fermi_level_in_HSE06": [{"fermi_level": "the host's own trapped hole's", "reaction": "Ba_Hf(+1) + C_O(+6) + e⁻ → Ba_Hf–C_O(+6)", "doubt": "Undecided, since in HSE06 it would move by -0.7 eV with the rearranged states that aren't counted.", "binding_eV": {"HSE06": 1.28}}, {"fermi_level": "mid-gap", "reaction": "Ba_Hf(-2) + C_O(+3) → Ba_Hf–C_O(+2) + e⁻", "binding_eV": {"HSE06": 3.42}}, {"fermi_level": "the conduction band's bottom", "reaction": "Ba_Hf(-2) + C_O(-2) → Ba_Hf–C_O(-4)", "binding_eV": {"HSE06": -1.74}}], "between_neutral_defects_in_HSE06": {"binding_eV": {"HSE06": 5.11}, "with_their_carriers_in_the_crystal": []}, "further_apart_in_r2SCAN": {"charge": -4, "about": "Some pairings beyond nearest neighbours, on the nearest pair's kinds of site, each relaxed once at its spin, with no search. A negative energy means that it's bound more strongly.", "pairings": [{"sites_apart_Å": 3.84, "energy_above_the_nearest_pair_eV": {"r2SCAN": -1.31}}, {"sites_apart_Å": 4.02, "energy_above_the_nearest_pair_eV": {"r2SCAN": -0.85}}, {"sites_apart_Å": 4.24, "energy_above_the_nearest_pair_eV": {"r2SCAN": -0.85}}, {"sites_apart_Å": 4.36, "energy_above_the_nearest_pair_eV": {"r2SCAN": -0.95}}, {"sites_apart_Å": 4.45, "energy_above_the_nearest_pair_eV": {"r2SCAN": -0.77}}, {"sites_apart_Å": 4.49, "energy_above_the_nearest_pair_eV": {"r2SCAN": -0.65}}, {"sites_apart_Å": 4.6, "energy_above_the_nearest_pair_eV": {"r2SCAN": -0.86}}, {"sites_apart_Å": 4.92, "energy_above_the_nearest_pair_eV": {"r2SCAN": -1.19}}]}}, "stable_charges_in_HSE06": [6, 4, 2, 1, -1, -2, -4], "charge_transition_levels": [{"transition": "(+6/+4)", "above_valence_band_eV": {"HSE06": 0.41, "PBE0": 0.8, "r2SCAN": -0.39, "r2SCAN_in_the_large_cell": -0.49}, "below_conduction_band_in_HSE06_eV": 5.31}, {"transition": "(+4/+2)", "above_valence_band_eV": {"HSE06": 2.37, "PBE0": 2.75, "r2SCAN": 1.55, "r2SCAN_in_the_large_cell": 1.62}, "below_conduction_band_in_HSE06_eV": 3.35}, {"transition": "(+2/+1)", "above_valence_band_eV": {"HSE06": 3.3, "r2SCAN": 2.45}, "below_conduction_band_in_HSE06_eV": 2.42}, {"transition": "(+1/-1)", "above_valence_band_eV": {"HSE06": 3.4, "r2SCAN": 2.56}, "below_conduction_band_in_HSE06_eV": 2.32}, {"transition": "(-1/-2)", "above_valence_band_eV": {"HSE06": 3.54, "r2SCAN": 2.8}, "below_conduction_band_in_HSE06_eV": 2.18}, {"transition": "(-2/-4)", "above_valence_band_eV": {"HSE06": 4.55, "r2SCAN": 3.71}, "below_conduction_band_in_HSE06_eV": 1.17}], "levels_of_metastable_charges_between": [{"transition": "(+6/+5)", "above_valence_band_eV": {"HSE06": 0.61, "r2SCAN": -0.22}, "below_conduction_band_in_HSE06_eV": 5.12}, {"transition": "(+5/+4)", "above_valence_band_eV": {"HSE06": 0.22, "r2SCAN": -0.56}, "below_conduction_band_in_HSE06_eV": 5.5}, {"transition": "(+4/+3)", "above_valence_band_eV": {"HSE06": 3.1, "r2SCAN": 2.26}, "below_conduction_band_in_HSE06_eV": 2.62}, {"transition": "(+3/+2)", "above_valence_band_eV": {"HSE06": 1.65, "r2SCAN": 0.83}, "below_conduction_band_in_HSE06_eV": 4.07}, {"transition": "(+1/0)", "above_valence_band_eV": {"HSE06": 3.56, "r2SCAN": 2.71}, "below_conduction_band_in_HSE06_eV": 2.16}, {"transition": "(0/-1)", "above_valence_band_eV": {"HSE06": 3.23, "r2SCAN": 2.41}, "below_conduction_band_in_HSE06_eV": 2.49}, {"transition": "(-2/-3)", "above_valence_band_eV": {"HSE06": 4.9, "r2SCAN": 4.02}, "below_conduction_band_in_HSE06_eV": 0.82}, {"transition": "(-3/-4)", "above_valence_band_eV": {"HSE06": 4.21, "r2SCAN": 3.4}, "below_conduction_band_in_HSE06_eV": 1.51}], "parts_alone": {"Ba_Hf": {"stable_charges_in_HSE06": [1, 0, -2], "charge_transition_levels": [{"transition": "(+1/0)", "above_valence_band_eV": {"HSE06": 0.73, "r2SCAN": 0.14}, "below_conduction_band_in_HSE06_eV": 4.99}, {"transition": "(0/-2)", "above_valence_band_eV": {"HSE06": 1.58, "PBE0": 1.97, "r2SCAN": 0.79, "r2SCAN_in_the_large_cell": 0.81}, "below_conduction_band_in_HSE06_eV": 4.14}], "levels_of_metastable_charges_between": [{"transition": "(0/-1)", "above_valence_band_eV": {"HSE06": 1.64, "PBE0": 2.03, "r2SCAN": 0.71, "r2SCAN_in_the_large_cell": 0.7}, "below_conduction_band_in_HSE06_eV": 4.08}, {"transition": "(-1/-2)", "above_valence_band_eV": {"HSE06": 1.53, "PBE0": 1.91, "r2SCAN": 0.88, "r2SCAN_in_the_large_cell": 0.92}, "below_conduction_band_in_HSE06_eV": 4.19}]}, "C_O": {"stable_charges_in_HSE06": [6, 4, 3, 1, -2], "charge_transition_levels": [{"transition": "(+6/+4)", "above_valence_band_eV": {"HSE06": 2.08, "PBE0": 2.46, "r2SCAN": 1.26, "r2SCAN_in_the_large_cell": 1.26}, "below_conduction_band_in_HSE06_eV": 3.64}, {"transition": "(+4/+3)", "above_valence_band_eV": {"HSE06": 2.64, "PBE0": 3.01, "r2SCAN": 1.74, "r2SCAN_in_the_large_cell": 1.76}, "below_conduction_band_in_HSE06_eV": 3.08}, {"transition": "(+3/+1)", "above_valence_band_eV": {"HSE06": 2.88, "PBE0": 3.27, "r2SCAN": 2.06, "r2SCAN_in_the_large_cell": 2.05}, "below_conduction_band_in_HSE06_eV": 2.84}, {"transition": "(+1/-2)", "above_valence_band_eV": {"HSE06": 2.98, "PBE0": 3.37, "r2SCAN": 2.19, "r2SCAN_in_the_large_cell": 2.2}, "below_conduction_band_in_HSE06_eV": 2.74}], "levels_of_metastable_charges_between": [{"transition": "(+6/+5)", "above_valence_band_eV": {"HSE06": 2.77, "r2SCAN": 1.94}, "below_conduction_band_in_HSE06_eV": 2.95}, {"transition": "(+5/+4)", "above_valence_band_eV": {"HSE06": 1.38, "r2SCAN": 0.58}, "below_conduction_band_in_HSE06_eV": 4.34}, {"transition": "(+3/+2)", "above_valence_band_eV": {"HSE06": 2.96, "PBE0": 3.35, "r2SCAN": 2.12, "r2SCAN_in_the_large_cell": 2.11}, "below_conduction_band_in_HSE06_eV": 2.76}, {"transition": "(+2/+1)", "above_valence_band_eV": {"HSE06": 2.8, "PBE0": 3.18, "r2SCAN": 1.99, "r2SCAN_in_the_large_cell": 1.99}, "below_conduction_band_in_HSE06_eV": 2.92}, {"transition": "(+1/0)", "above_valence_band_eV": {"HSE06": 3.09, "PBE0": 3.49, "r2SCAN": 2.31, "r2SCAN_in_the_large_cell": 2.32}, "below_conduction_band_in_HSE06_eV": 2.63}, {"transition": "(0/-1)", "above_valence_band_eV": {"HSE06": 2.88, "PBE0": 3.26, "r2SCAN": 1.99, "r2SCAN_in_the_large_cell": 2.0}, "below_conduction_band_in_HSE06_eV": 2.84}, {"transition": "(-1/-2)", "above_valence_band_eV": {"HSE06": 2.98, "PBE0": 3.37, "r2SCAN": 2.26, "r2SCAN_in_the_large_cell": 2.28}, "below_conduction_band_in_HSE06_eV": 2.74}]}}, "states": [{"method": "HSE06", "charge": 6, "stable_for_fermi_levels_eV": [0.0, 0.41], "net_spin_μB": 0, "structure": "One O lies between the sites, with 1 C at 1.26 Å, 5 O at 2.18 to 2.79 Å, 2 Hf at 2.30 to 2.38 Å and 1 Ba at 2.68 Å. One Ba lies 0.54 Å from a 7-fold site of Hf, with 8 O at 2.41 to 3.18 Å. One C lies between the sites, with 3 O at 1.26 to 1.28 Å and 3 Hf at 2.53 to 2.81 Å. A 3-fold site of O is empty, 3.97 Å from the O, 1.73 Å from the Ba and 4.97 Å from the C. A 3-fold site of O is empty, 1.20 Å from the O, 1.75 Å from the Ba and 2.26 Å from the C. The two empty sites are 2.83 Å apart. Of the host's other atoms, these have drawn together: O–O from 2.79 to 1.45 Å. Of the host's other atoms, these have drawn apart: O–Hf from 2.14 to 2.96 Å.", "energy_eV": {"HSE06": 10082.104}, "of_which_Kumagai_Oba_correction_eV": 2.869, "nearest_atoms": ["O 0.41 -1.07 0.77", "Ba -0.80 0.96 -0.50", "C 0.00 -2.25 0.60", "O -0.08 -2.70 -0.59", "O -0.29 -3.03 1.57", "Hf 2.03 -1.62 -0.77", "Hf 1.89 3.66 -0.62", "Hf 1.30 0.66 2.12", "Hf -0.89 3.21 -3.04", "O 0.86 4.11 -2.38", "O 0.81 -0.82 -2.20", "O -2.03 -0.67 -1.76", "O 2.78 -0.49 0.90", "O -0.33 1.70 1.79", "O 2.35 -3.08 0.72", "O -2.35 2.17 -2.02", "O -0.29 -0.57 3.17", "O 0.29 1.61 -3.41", "O 0.45 4.88 0.13", "O -2.86 2.13 0.82", "Hf -1.42 -4.48 -0.25", "O -2.41 -0.71 1.04", "Hf -1.97 -2.01 2.58", "O 2.21 2.08 0.77", "O -1.84 4.66 -1.69", "O -2.74 -3.21 0.84"], "next_state_found": {"method": "HSE06", "higher_by_eV": {"HSE06": 0.24}, "net_spin_μB": 0, "structure": "One O lies between the sites, with 1 O at 1.43 Å, 1 C at 1.51 Å, 1 Hf at 2.30 Å and 1 Ba at 2.88 Å. One C lies between the sites, with 4 O at 1.33 to 1.51 Å and 3 Hf at 2.64 to 2.83 Å. One Ba lies 0.65 Å from a 7-fold site of Hf, with 10 O at 2.33 to 3.32 Å. A 3-fold site of O is empty, 1.44 Å from the O, 2.48 Å from the C and 1.96 Å from the Ba. A 3-fold site of O is empty, 3.60 Å from the O, 3.34 Å from the C and 1.52 Å from the Ba. The two empty sites are 2.83 Å apart. Of the host's other atoms, these have drawn apart: O–Hf from 2.16 to 3.11 Å and Hf–O from 2.14 to 3.10 Å."}}, {"method": "HSE06", "charge": 5, "stable_for_fermi_levels_eV": null, "net_spin_μB": 1, "structure": "One C lies between the sites, with 4 O at 1.36 to 1.41 Å and 3 Hf at 2.41 to 2.84 Å. One Ba lies 0.79 Å from a 7-fold site of Hf, with 9 O at 2.35 to 3.30 Å. A 3-fold site of O is empty, 2.79 Å from the C and 1.52 Å from the Ba. Those two atoms are 3.04 Å apart. Of the host's other atoms, these have drawn apart: O–Hf from 2.16 to 3.14 Å. Its largest moments, in μB, are 0.65 on O and 0.28 on O.", "energy_eV": {"HSE06": 10082.709}, "of_which_Kumagai_Oba_correction_eV": 1.903}, {"method": "HSE06", "charge": 4, "stable_for_fermi_levels_eV": [0.41, 2.37], "net_spin_μB": 0, "structure": "One O lies between the sites, with 1 C at 1.25 Å, 5 O at 2.16 to 2.80 Å, 2 Hf at 2.19 to 2.49 Å and 1 Ba at 2.61 Å. One Ba lies 0.56 Å from a 7-fold site of Hf, with 8 O at 2.41 to 3.17 Å. One C lies between the sites, with 3 O at 1.25 to 1.28 Å and 2 Hf at 2.49 to 2.70 Å. A 3-fold site of O is empty, 3.89 Å from the O, 1.69 Å from the Ba and 4.97 Å from the C. A 3-fold site of O is empty, 1.10 Å from the O, 1.76 Å from the Ba and 2.27 Å from the C. The two empty sites are 2.83 Å apart.", "energy_eV": {"HSE06": 10082.934}, "of_which_Kumagai_Oba_correction_eV": 1.462, "nearest_atoms": ["O 0.39 -1.10 0.59", "Ba -0.78 1.01 -0.41", "C 0.01 -2.30 0.50", "O -0.03 -2.81 -0.66", "O -0.28 -3.04 1.50", "Hf 2.06 -1.61 -0.72", "Hf 1.87 3.68 -0.52", "Hf 1.23 0.56 2.25", "O 0.85 4.13 -2.29", "Hf -0.89 3.24 -2.96", "O -2.00 -0.67 -1.65", "O -0.36 1.70 1.89", "O 0.84 -0.83 -2.17", "O 2.74 -0.50 1.00", "O -0.09 -0.80 2.99", "O -2.35 2.18 -1.94", "O 2.36 -3.08 0.78", "O 0.29 1.63 -3.33", "O 0.42 4.91 0.21", "Hf -1.43 -4.47 -0.17", "O -2.86 2.16 0.90", "O -2.41 -0.67 1.12", "Hf -1.84 -1.92 2.65", "O 2.21 2.10 0.84", "O -2.73 -3.18 0.90", "O -1.85 4.68 -1.60"], "next_state_found": {"method": "HSE06", "higher_by_eV": {"HSE06": 0.06}, "net_spin_μB": 0, "structure": "One C lies between the sites, with 4 O at 1.36 to 1.41 Å and 3 Hf at 2.41 to 2.83 Å. One Ba lies 0.83 Å from a 7-fold site of Hf, with 10 O at 2.30 to 3.28 Å. A 3-fold site of O is empty, 2.82 Å from the C and 1.43 Å from the Ba. Those two atoms are 3.03 Å apart. Of the host's other atoms, these have drawn apart: O–Hf from 2.16 to 3.10 Å."}}, {"method": "HSE06", "charge": 3, "stable_for_fermi_levels_eV": null, "net_spin_μB": 1, "structure": "One Ba lies 0.88 Å from a 7-fold site of Hf, with 10 O at 2.30 to 3.35 Å and 1 C at 2.93 Å. One C lies between the sites, with 3 O at 1.34 to 1.37 Å and 2 Hf at 2.58 to 2.62 Å. A 3-fold site of O is empty, 1.44 Å from the Ba and 2.66 Å from the C. Those two atoms are 2.93 Å apart. Its largest moments, in μB, are 0.59 on C and 0.10 on O.", "energy_eV": {"HSE06": 10086.032}, "of_which_Kumagai_Oba_correction_eV": 0.738}, {"method": "HSE06", "charge": 2, "stable_for_fermi_levels_eV": [2.37, 3.3], "net_spin_μB": 0, "structure": "One C lies between the sites, with 2 O at 1.29 to 1.32 Å and 2 Hf at 2.39 to 2.65 Å. One Ba lies 0.54 Å from a 7-fold site of Hf, with 8 O at 2.33 to 3.18 Å. A 3-fold site of O is empty, 2.15 Å from the C and 1.55 Å from the Ba. Those two atoms are 3.20 Å apart.", "energy_eV": {"HSE06": 10087.678}, "of_which_Kumagai_Oba_correction_eV": 0.356, "nearest_atoms": ["C 0.32 -1.46 0.90", "Ba -0.81 1.12 -0.64", "O 0.12 -0.63 1.86", "O -0.27 -2.61 1.16", "Hf 1.73 -1.36 -1.03", "O 2.57 -0.07 0.57", "O -0.06 3.25 -1.24", "O -2.07 -0.25 -2.12", "O 0.75 -0.32 -2.56", "Hf 1.38 1.24 1.81", "O 2.40 -2.71 0.44", "O -0.02 -2.42 -1.41", "O -0.41 1.96 1.73", "O -2.50 -0.29 0.71", "Hf -1.99 -1.62 2.17", "O -2.42 2.53 -2.27", "O -2.84 2.58 0.56", "O 1.84 -2.68 3.02", "O 2.23 2.55 0.45"]}, {"method": "HSE06", "charge": 1, "stable_for_fermi_levels_eV": [3.3, 3.4], "net_spin_μB": 1, "structure": "One C lies between the sites, with 2 O at 1.39 to 1.41 Å and 2 Hf at 2.37 to 2.45 Å. One Ba lies 0.53 Å from a 7-fold site of Hf, with 8 O at 2.35 to 3.34 Å. A 3-fold site of O is empty, 2.10 Å from the C and 1.55 Å from the Ba. Those two atoms are 3.09 Å apart. Its largest moments, in μB, are 0.62 on C and 0.10 on O.", "energy_eV": {"HSE06": 10090.977}, "of_which_Kumagai_Oba_correction_eV": 0.087, "nearest_atoms": ["C 0.25 -1.42 0.87", "Ba -0.78 1.09 -0.61", "O 0.18 -0.68 2.05", "O -0.18 -2.72 1.20", "Hf 1.74 -1.39 -0.97", "O 2.63 -0.10 0.60", "O -0.02 3.22 -1.24", "O 0.79 -0.34 -2.54", "O -2.04 -0.28 -2.12", "Hf 1.41 1.17 1.83", "Hf -1.86 -1.60 2.11", "O -0.37 1.96 1.73", "O 0.05 -2.48 -1.43", "O -2.51 -0.27 0.72", "O 2.47 -2.74 0.44", "O -2.38 2.52 -2.27", "O -2.81 2.58 0.56", "O 2.26 2.51 0.46"], "next_state_found": {"method": "HSE06", "higher_by_eV": {"HSE06": 0.23}, "net_spin_μB": 1, "structure": "One C lies between the sites, with 2 O at 1.40 Å and 3 Hf at 2.26 to 2.67 Å. One Ba lies 0.55 Å from a 7-fold site of Hf, with 7 O at 2.35 to 2.91 Å and 1 C at 3.02 Å. A 3-fold site of O is empty, 2.17 Å from the C and 1.53 Å from the Ba. Those two atoms are 3.02 Å apart. Its largest moments, in μB, are 0.60 on C."}}, {"method": "HSE06", "charge": 0, "stable_for_fermi_levels_eV": null, "net_spin_μB": 0, "structure": "One C lies between the sites, with 2 O at 1.48 to 1.52 Å and 2 Hf at 2.18 to 2.41 Å. One Ba lies 0.52 Å from a 7-fold site of Hf, with 7 O at 2.36 to 2.87 Å and 1 C at 2.96 Å. A 3-fold site of O is empty, 2.10 Å from the C and 1.55 Å from the Ba. Those two atoms are 2.96 Å apart.", "energy_eV": {"HSE06": 10094.538}, "of_which_Kumagai_Oba_correction_eV": 0}, {"method": "HSE06", "charge": -1, "stable_for_fermi_levels_eV": [3.4, 3.54], "net_spin_μB": 1, "structure": "One Ba lies 0.59 Å from a 7-fold site of Hf, with 8 O at 2.35 to 3.36 Å and 1 C at 2.73 Å. One C lies between the sites, with 1 O at 1.42 Å, 3 Hf at 2.13 to 2.65 Å and 1 Ba at 2.73 Å. A 3-fold site of O is empty, 1.50 Å from the Ba and 1.27 Å from the C. Those two atoms are 2.73 Å apart. Its largest moments, in μB, are 0.67 on C.", "energy_eV": {"HSE06": 10097.768}, "of_which_Kumagai_Oba_correction_eV": 0.101, "nearest_atoms": ["Ba -1.22 0.58 -0.39", "C 1.20 -0.41 0.40", "O 2.42 -0.47 1.11", "Hf 0.70 0.56 2.24", "Hf 1.20 -2.00 -1.03", "O -0.53 2.75 -1.00", "O -2.55 -0.75 -1.90", "O -0.95 1.55 1.94", "O -2.92 -0.81 0.96", "O 1.85 2.13 0.74", "Hf 3.37 0.94 -0.30", "O 0.33 -0.95 -2.58", "O 2.80 -0.63 -1.78", "O -2.88 2.02 -2.03", "O -0.66 -2.68 -0.98", "O 1.91 -3.12 0.65", "O -0.44 -1.07 2.65", "O -3.34 2.08 0.80"], "next_state_found": {"method": "HSE06", "higher_by_eV": {"HSE06": 0.26}, "net_spin_μB": 1, "structure": "One Ba lies 0.38 Å from a 7-fold site of Hf, with 7 O at 2.34 to 3.32 Å and 1 C at 2.62 Å. One C lies between the sites, with 1 O at 1.39 Å, 3 Hf at 2.12 to 2.49 Å and 1 Ba at 2.62 Å. A 4-fold site of O is empty, 1.78 Å from the Ba and 1.03 Å from the C. Those two atoms are 2.62 Å apart. Its largest moments, in μB, are 0.59 on C and 0.18 on O."}}, {"method": "HSE06", "charge": -2, "stable_for_fermi_levels_eV": [3.54, 4.55], "net_spin_μB": 0, "structure": "One Ba lies 0.62 Å from a 7-fold site of Hf, with 8 O at 2.36 to 3.35 Å and 1 C at 2.67 Å. One C lies between the sites, with 1 O at 1.52 Å, 3 Hf at 2.09 to 2.37 Å and 1 Ba at 2.67 Å. A 3-fold site of O is empty, 1.48 Å from the Ba and 1.26 Å from the C. Those two atoms are 2.67 Å apart.", "energy_eV": {"HSE06": 10101.306}, "of_which_Kumagai_Oba_correction_eV": 0.373, "nearest_atoms": ["Ba -1.22 0.53 -0.37", "C 1.22 -0.32 0.34", "O 2.46 -0.54 1.18", "Hf 1.19 -1.97 -0.94", "Hf 0.71 0.48 2.22", "O -0.55 2.71 -0.96", "Hf 3.21 0.84 -0.22", "O -2.57 -0.80 -1.86", "O -0.94 1.51 1.95", "O -2.94 -0.85 1.00", "O 1.86 2.20 0.81", "O 2.82 -0.69 -1.80", "O 0.31 -0.99 -2.53", "O -2.91 1.98 -2.00", "O -0.67 -2.72 -0.94", "O -0.47 -1.10 2.70", "O -3.37 2.03 0.84", "O 1.88 -3.18 0.70"], "next_state_found": {"method": "HSE06", "higher_by_eV": {"HSE06": 0.36}, "net_spin_μB": 0, "structure": "One Ba lies 0.37 Å from a 7-fold site of Hf, with 7 O at 2.35 to 3.31 Å and 1 C at 2.54 Å. One C lies 0.90 Å from a 4-fold site of O, with 1 O at 1.54 Å, 3 Hf at 2.08 to 2.33 Å and 1 Ba at 2.54 Å. Those two atoms are 2.54 Å apart."}}, {"method": "HSE06", "charge": -3, "stable_for_fermi_levels_eV": null, "net_spin_μB": 1, "structure": "One C lies on a 4-fold site of O, with 3 Hf at 2.14 to 2.20 Å, 1 Ba at 2.45 Å and 2 O at 2.64 to 2.65 Å. One Ba lies on a 7-fold site of Hf, with 6 O at 2.35 to 2.58 Å and 1 C at 2.45 Å. Those two atoms are 2.45 Å apart. Its largest moments, in μB, are 0.68 on C.", "energy_eV": {"HSE06": 10106.203}, "of_which_Kumagai_Oba_correction_eV": 0.855}, {"method": "HSE06", "charge": -4, "stable_for_fermi_levels_eV": [4.55, 5.72], "net_spin_μB": 0, "structure": "One Ba lies on a 7-fold site of Hf, with 6 O at 2.36 to 2.59 Å and 1 C at 2.54 Å. One C lies on a 4-fold site of O, with 3 Hf at 2.05 to 2.09 Å and 1 Ba at 2.54 Å. Those two atoms are 2.54 Å apart.", "energy_eV": {"HSE06": 10110.413}, "of_which_Kumagai_Oba_correction_eV": 1.516, "nearest_atoms": ["Ba 0.88 -0.69 -0.59", "C -0.88 0.69 0.59", "Hf -1.37 2.00 -0.91", "Hf -1.83 -0.85 1.63", "Hf 0.30 1.60 2.06", "O 3.05 -1.54 -0.19", "O 2.00 1.30 -1.30", "O -0.09 -2.23 -2.18", "O -0.53 -2.30 0.75", "O 1.72 0.19 1.68", "O -0.44 0.63 -2.38", "O -1.26 0.50 3.23", "O -0.19 3.28 0.70", "O -3.20 1.01 -1.25", "O -3.69 0.07 1.42"], "next_state_found": {"method": "HSE06", "higher_by_eV": {"HSE06": 0.02}, "net_spin_μB": 0, "structure": "One Ba lies on a 7-fold site of Hf, with 6 O at 2.34 to 2.66 Å and 1 C at 2.47 Å. One C lies on a 4-fold site of O, with 3 Hf at 2.02 to 2.09 Å, 1 Ba at 2.47 Å and 2 O at 2.58 to 2.61 Å. Those two atoms are 2.47 Å apart."}}, {"method": "HSE06", "charge": -5, "stable_for_fermi_levels_eV": null, "net_spin_μB": 1, "structure": "One Ba lies 0.43 Å from a 7-fold site of Hf, with 7 O at 2.35 to 3.06 Å and 1 C at 2.59 Å. One C lies between the sites, with 3 Hf at 2.06 to 2.08 Å, 1 O at 2.56 Å and 1 Ba at 2.59 Å. A 3-fold site of O is empty, 1.72 Å from the Ba and 1.36 Å from the C. Those two atoms are 2.59 Å apart. Of the host's other atoms, these have drawn together: Hf–Hf from 3.91 to 3.28 Å and O–Hf from 3.73 to 2.75 Å. Its largest moments, in μB, are 0.23 on Hf.", "energy_eV": {"HSE06": 10116.888}, "of_which_Kumagai_Oba_correction_eV": 2.074}], "search": {"charges_tried": [-6, -5, -4, -3, -2, -1, 0, 1, 2, 3, 4, 5, 6, 7, 8], "r2SCAN_relaxations_in_the_small_cell": 1012, "r2SCAN_relaxations_in_the_main_cell": 105, "HSE06_relaxations": 52}, "host_crystal": {"lattice": "relaxed in r²SCAN", "primitive_cell_Å": ["5.1140 0.0000 -0.0063", "0.0000 5.1815 0.0000", "-0.8642 0.0000 5.2243"], "atoms_Å": ["Hf 0.8923 0.2168 1.5230", "Hf 3.3574 4.9648 3.6950", "Hf 3.7896 2.8075 1.0828", "Hf 0.4602 2.3740 4.1351", "O -0.1845 3.8465 2.7241", "O 4.4343 1.3350 2.4938", "O 4.0022 1.2557 5.1060", "O 0.2476 3.9258 0.1120", "O 1.6318 0.8613 3.4243", "O 2.6180 4.3202 1.7937", "O 2.1859 3.4521 4.4058", "O 2.0639 1.7294 0.8121"], "static_permittivity_in_r2SCAN_xx_yy_zz": [19.8, 18.3, 15.0], "supercells": {"small": {"atoms": 96, "nearest_image_Å": 10.6}, "main": {"atoms": 144, "nearest_image_Å": 12.4, "matrix": [[-1, 2, -1], [1, 2, 1], [2, -1, -1]], "k_point": [0.23, -0.23, -0.208]}, "large": {"atoms": 288, "nearest_image_Å": 15.9}}}, "notes_on_the_results": {"notes_with_values_in_HSE06_unless_they_name_another_method": ["The perfect crystal may itself gain by joining two O atoms where the Fermi level is near the valence band, so values there may be those of a metastable host.", "Ba_Hf–C_O(+6) has more of the host's atoms off their sites than at -4, so its further carriers may be held by the rearranged host as much as by the defect.", "Ba_Hf–C_O(+6) has a charge correction of 2.9 eV, so its energy is less sure.", "Ba_Hf–C_O(+6) fits a point charge poorly, so its correction may be off by 0.5 eV, by a rough estimate.", "Ba_Hf–C_O(+4) has more of the host's atoms off their sites than at -4, so its further carriers may be held by the rearranged host as much as by the defect.", "Ba_Hf–C_O(+4) fits a point charge poorly, so its correction may be off by 0.2 eV, by a rough estimate.", "Ba_Hf–C_O(-1) was, in HSE06, 0.14 eV lower with its parts further apart, which isn't counted.", "Ba_Hf–C_O(-2) was, in r²SCAN, 0.64 eV lower with its parts further apart, which isn't counted.", "Ba_Hf–C_O(-2) was, in HSE06, 0.67 eV lower with its parts further apart, which isn't counted.", "Ba_Hf(+1) has more of the host's atoms off their sites than at -2, so its further carriers may be held by the rearranged host as much as by the defect.", "Ba_Hf(+1) wasn't searched in full, and its shape wasn't carried to further charges or to pairs, so a pair's binding against it may be too weak.", "Ba_Hf(0) has more of the host's atoms off their sites than at -2, so its further carriers may be held by the rearranged host as much as by the defect.", "Ba_Hf(+2) has a state in which atoms of the host have joined or left their sites to take the further holes, which isn't counted. It would lie under the less positive charges for a Fermi level below 0.76 eV.", "C_O(+6) has more of the host's atoms off their sites than at -2, so its further carriers may be held by the rearranged host as much as by the defect.", "C_O(+6) has a charge correction of 3.3 eV, so its energy is less sure.", "C_O(+6) fits a point charge poorly, so its correction may be off by 0.2 eV, by a rough estimate.", "In HSE06 the host traps a hole by itself, 0.12 eV from the band's edge, so a further one that a defect holds no more than 0.05 eV deeper isn't counted."]}, "run_times": ["search of many r²SCAN relaxations, four at a time, in the small cell, 20 runs (96 atoms): 2,157 to 5,798 s each on 16 vCPUs (AMD EPYC, Intel Xeon).", "r²SCAN relaxation, in the main cell, 114 runs: 76 to 1,002 s each on 8 vCPUs (AMD EPYC, Intel Xeon).", "HSE06 band edges, in the primitive cell (12 atoms): 17 s on 32 vCPUs (AMD EPYC).", "r²SCAN band edges, in the primitive cell, 2 runs (12 atoms): 8 to 42 s each on 32 vCPUs (AMD EPYC).", "HSE06 relaxation, in the main cell, 45 runs: 7 to 33 s each on one H100.", "r²SCAN relaxation, in the large cell: 94 s on 32 vCPUs (AMD EPYC).", "r²SCAN relaxation, in the large cell, 5 runs: 8 to 10 s each on one H100.", "PBE0 relaxation, in the main cell, 6 runs: 7 to 8 s each on one H100.", "PBE0 band edges, in the primitive cell (12 atoms): 15 s on 32 vCPUs (AMD EPYC).", "HSE06 relaxation, in the main cell, 8 runs: 272 to 2,267 s each on 16 vCPUs (Intel Xeon).", "HSE06 band edges, in the primitive cell (12 atoms): 31 s on 16 vCPUs (Intel Xeon).", "PBE0 band edges, in the primitive cell (12 atoms): 44 s on 16 vCPUs (Intel Xeon)."]}